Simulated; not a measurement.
{"material": "amorphous Si₇₃Al₂₇ oxynitride with 62% N", "nominal_atomic_percent": {"Al": 11.14, "N": 36.42, "O": 22.32, "Si": 30.12}, "how_its_cells_were_made": "The learned potential PET-MAD-S 1.6 cooled 6 melts of about 103 atoms (starting temperature 3800 to 4200 K) at 84 to 93 K/ps, with its pressure corrected to DFT's, to 45% of their starting temperature, and then to 300 K in a few ps. VASP, in r²SCAN+rVV10 without spin, then relaxed each glass's atoms and volume at 0 K. Springs kept the hot anions from pairing. So fast a quench leaves more disorder than a real glass has, and the composition may really crystallise or unmix.", "cell": "Number 2 of 6. One cell's values scatter about the glass's.", "atoms_in_the_cell": {"Al": 12, "N": 38, "O": 23, "Si": 31}, "structure": {"method": "A learned potential's quench, last relaxed in r²SCAN+rVV10 by our DFT code.", "cubic_cell_side_angstrom": 10.684, "positions_angstrom": {"Al": [[1.56, 3.8, 6.82], [0.96, 8.99, 7.55], [2.23, 5.49, 8.89], [0.07, 7.4, 3.13], [3.75, 6.46, 6.49], [0.28, 3.9, 10.07], [9.4, 6.02, 0.76], [0.76, 6.34, 6.01], [7.95, 1.14, 2.11], [4.62, 1.64, 0.69], [6.62, 7.25, 1.54], [4.76, 6.71, 9.36]], "N": [[7.71, 3.8, 9.09], [7.96, 6.08, 1.88], [2.98, 9.56, 3.39], [3.43, 3.04, 6.97], [4.07, 7.33, 4.83], [10.39, 10.6, 7.55], [7.73, 1.05, 8.55], [0.7, 2.16, 6.93], [6.54, 6.63, 8.6], [5.61, 0.45, 10.32], [9.82, 0.9, 4.68], [0.3, 9.17, 3.62], [7.21, 1.35, 3.74], [7.9, 9.02, 8.15], [5.38, 10.12, 7.64], [10.68, 4.65, 6.08], [5.25, 5.43, 6.48], [6.59, 5.89, 4.28], [5.93, 8.19, 3.04], [7.79, 10.57, 6.17], [0.2, 6.99, 1.32], [3.88, 4.82, 3.99], [3.38, 7.08, 2.33], [8.81, 6.69, 9.61], [1.38, 2.95, 0.54], [0.43, 5.55, 9.35], [4.45, 9.56, 1.44], [4.91, 2.42, 2.42], [6.91, 8.52, 0.17], [6.51, 7.92, 6.0], [8.09, 5.43, 6.92], [9.98, 2.39, 9.41], [5.7, 3.19, 5.05], [2.21, 5.7, 7.01], [2.71, 6.68, 10.35], [5.71, 2.33, 7.79], [8.33, 2.67, 6.29], [3.95, 2.53, 9.9]], "O": [[8.63, 4.36, 4.24], [7.88, 2.15, 0.75], [1.45, 6.49, 4.16], [10.54, 7.45, 7.31], [0.54, 8.21, 9.49], [9.47, 4.24, 0.39], [5.22, 6.43, 0.48], [1.8, 9.19, 0.79], [2.3, 2.88, 3.06], [2.54, 9.59, 8.06], [2.86, 0.95, 1.28], [1.61, 0.2, 5.31], [4.57, 8.68, 9.7], [4.16, 4.99, 8.94], [3.55, 4.56, 1.38], [4.74, 1.04, 5.1], [0.6, 0.94, 2.44], [1.82, 3.65, 8.86], [9.37, 6.81, 4.03], [9.0, 10.51, 2.22], [4.17, 7.56, 7.77], [1.62, 1.07, 9.27], [1.56, 8.42, 5.88]], "Si": [[4.05, 9.14, 8.18], [0.31, 0.92, 5.93], [3.66, 6.12, 0.98], [10.24, 10.63, 3.24], [6.75, 9.37, 6.81], [5.81, 7.42, 4.52], [3.7, 3.66, 2.74], [2.29, 2.4, 9.9], [5.63, 1.92, 3.92], [1.7, 9.42, 4.56], [8.68, 2.97, 10.3], [1.62, 2.02, 1.87], [8.18, 5.79, 3.54], [9.06, 4.28, 5.85], [7.9, 5.43, 8.63], [4.73, 2.32, 6.18], [4.29, 3.38, 8.44], [1.34, 7.7, 0.26], [0.28, 1.45, 8.4], [3.08, 6.35, 3.82], [5.49, 9.51, 0.12], [7.52, 2.6, 7.8], [7.53, 7.93, 9.39], [6.01, 0.74, 8.68], [6.62, 6.36, 6.79], [8.64, 10.5, 7.71], [10.38, 6.9, 8.86], [4.27, 8.53, 2.83], [2.83, 10.02, 1.71], [5.4, 4.81, 4.9], [8.2, 1.25, 5.17]]}}, "density": {"method": "The volume that VASP's r²SCAN+rVV10 gave after the learned potential's quench.", "known_error": "It was 4% from the measured density (root mean square) in 45 oxide glasses and dense films.", "g_per_cm3": 2.85}, "thermal_conductivity": {"method": "Calculated by the harmonic theory of Allen and Feldman, in r²SCAN+rVV10 without spin, by our plane-wave PAW DFT code. That relaxed the cell's atoms again at its volume, to 0.003 eV/Å, and found its force constants by perturbation theory, at 500 eV and Γ. They were interpolated to 4×4×4 wavevectors, with the long-ranged forces of the Born charges. A mode's diffusivity sums its couplings to the others by the heat flux, and we gave that sum's delta function a Gaussian's standard deviation of 1.6 meV, which is four spacings of the lower half of the modes. The modes have Bose–Einstein statistics, and the structure is frozen at every temperature. Anharmonicity, the long free paths of sound waves, any electrons' heat and a film's interfaces are left out.", "known_error": "It usually reads low, and it failed its check on films. For about 55 bulk oxide glasses at room temperature, it gave a median 0.8 of the measured value, and 0.65 to 1.1 for eight in ten. About a quarter of those were measured as diffusivities, which we multiplied by our own heat capacities. For 19 oxide and nitride films the median was 0.8 too, but that range was 0.5 to 1.6, and it predicted the changes between one laboratory's films no better than assuming none. In–Zn and In–Ga–Zn oxides read 0.45 to 0.75, and no oxide of Hf or Zr could be checked. Other temperatures are nearly unchecked, and the cold values can be much lower still, as Si₃N₄'s was at 100 K.", "cautions": ["Some of these results are doubtful; see the notes after them."], "at_300_k_w_per_m_k": 1.2, "along_x_y_and_z_at_300_k_w_per_m_k": [1.18, 1.13, 1.29], "by_temperature_w_per_m_k": {"100 K": 0.457, "150 K": 0.726, "200 K": 0.932, "250 K": 1.09, "300 K": 1.2, "400 K": 1.36, "500 K": 1.45, "600 K": 1.51}, "notes_on_the_results": {"cautions": ["In this cell, halving or doubling the Gaussian changes the value at 100 K by 14%."]}}, "dielectric_response": {"method": "Perturbation theory in r²SCAN+rVV10 by our DFT code, on a shifted 2×2×2 mesh, with the ions' part from the harmonic modes at Γ. One soft mode can dominate that part in a cell.", "known_error": "These weren't themselves checked against measurements. In 356 oxide cells both constants were a median 2% above those of a method in VASP, whose static constant erred by about 25% against measured oxides. That one was 1.6 to 1.8 times too high for five of nine films with much La or Zr, and only 0.4 to 0.6 of the four highest measured constants, those of Nb₂O₅, SrTa₂O₆, LaLuO₃ and a bismuth borate.", "electronic_dielectric_constant": 3.38, "static_dielectric_constant": 7.35, "mean_born_charges_e": {"Al": 2.86, "N": -2.28, "O": -1.93, "Si": 3.12}}, "run_times": ["r²SCAN+rVV10 relaxation, perturbation theory with a field and Allen–Feldman sums in our DFT code (104 atoms): 426 s on 16 vCPUs (AMD EPYC)."]}